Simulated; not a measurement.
{"formula": "BaCaPd2In2", "space_group": "P-3m1", "property": "electric field gradients and quadrupole couplings", "method": {"name": "r²SCAN", "program": "our DFT code", "known_error": "In our tests on 74 crystals, 83 quadrupole couplings of various elements lay typically 10% from the measured ones, and within 25% four times in five, though small ones can be far off."}, "notes": ["The gradients are for atoms at rest. Vzz is the tensor's principal value of largest size. A coupling is the size of eQVzz/h, for the isotope's tabulated quadrupole moment Q (Stone, IAEA, INDC(NDS)-0833, 2021).", "Spin–orbit coupling is left out, which can move the gradients at and beside In. In our tests it moved some heavy elements' by next to nothing, and Bi's in Bi₂Se₃ by over half.", "The gradient at Pd is what is left of large parts that cancel. In our repeats of gradients over 0.3 × 10²¹ V/m² that passed our other checks, our DFT code's and VASP's sizes differed by over a quarter at 3 of 36 sites of Pd and 12 of 55 of Pt."], "caution": "Some of these results are doubtful; see the notes after them.", "values": {"sites": {"Ba": {"Vzz_1e21_V_per_m2": -5.21, "asymmetry": 0.0, "isotope": "137Ba", "quadrupole_coupling_size_MHz": 29.7, "highest_NQR_line_MHz": 14.9}, "Ca": {"Vzz_1e21_V_per_m2": 2.57, "asymmetry": 0.0, "isotope": "43Ca", "quadrupole_coupling_size_MHz": 2.53, "highest_NQR_line_MHz": 0.543}, "Pd": {"Vzz_1e21_V_per_m2": 4.32, "asymmetry": 0.0, "isotope": "105Pd", "quadrupole_coupling_size_MHz": 69.0, "highest_NQR_line_MHz": 20.7}, "In": {"Vzz_1e21_V_per_m2": 10.7, "asymmetry": 0.0, "Vzz_axis": "along c (towards a neighbouring Pd)", "isotope": "115In", "quadrupole_coupling_size_MHz": 199, "highest_NQR_line_MHz": 33.1}}}, "structure": {"cell": {"a": 4.822, "c": 7.906}, "sites": [["Ba", "1a", 0, 0, 0], ["Ca", "1b", 0, 0, 0.5], ["Pd", "2d", "1/3", "2/3", 0.3213], ["In", "2d", "1/3", "2/3", 0.6913]], "relaxed_in": "r²SCAN", "starting_structure": "a calculated one from the Alexandria database"}, "ground_state": {"method": "r²SCAN", "program": "our DFT code", "energy_above_hull_meV_per_atom": 49, "magnetic_order": "none"}, "notes_on_the_results": {"notes": ["By Löwdin's projections, In's p orbital along the axis of Vzz holds 0.65 electrons, and the two across it 0.77 each on average. These counts move charge from anions to cations, so they compare only between sites with like neighbours, and to about 0.03 electron. In our tests an imbalance of under 0.2 electron followed the gradient poorly.", "At Ba, Ca and Pd, a coarser mesh of k-points may change the gradient by up to a quarter, or by 0.04 × 10²¹ V/m² where it is small."]}, "run_times": {"this_property": ["Our DFT code, r²SCAN single point with electric field gradients (6 atoms, 3,087 k-points): 10 s on 16 vCPUs (AMD EPYC).", "Our DFT code, r²SCAN single point with electric field gradients (6 atoms, 1,352 k-points): 42 s on 4 vCPUs (Intel Xeon).", "Our DFT code, r²SCAN single point (6 atoms, 700 k-points): 38 s on 4 vCPUs (Intel Xeon).", "Together these used 8.0 vCPU-minutes."]}}